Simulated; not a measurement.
{"formula": "Y2Ru3Ga5", "space_group": "Ibam", "property": "magnetic ground state among collinear orders", "method": {"name": "r²SCAN", "program": "dft", "known_error": "On metals with no moment on V to Ni or in an f shell in our tests, it told rightly whether a magnet has a net moment or is an antiferromagnet in 4 of 7, gave moments to 7 of 18 that have no magnetic order, and made weak magnets' moments several times too large. Its competing phases and elements may have used any of our builds. Put on one zero, their energies agreed within 0.13 meV per atom in nine of ten, but about one magnetic run in fifty ended in another state."}, "notes": ["The moments are spins alone, and a site's is that within a sphere whose radius is about 0.4 of its atom's shortest bond.", "A label such as Ru1 counts that element's sites, in the structure's order.", "r²SCAN can give a metal moments that are too large, or that the real one lacks, and can choose the wrong order."], "caution": "Some of these results are doubtful; see the notes after them.", "structure": {"cell": {"a": 9.674, "b": 12.897, "c": 5.676}, "sites": [["Y", "8j", 0.2286, 0.3562, 0], ["Ru", "4a", 0, 0, 0.25], ["Ru", "8j", 0.0757, 0.6517, 0], ["Ga", "4b", 0.5, 0, 0.25], ["Ga", "8g", 0, 0.2006, 0.25], ["Ga", "8j", 0.1861, 0.0847, 0]], "relaxed_in": "r²SCAN", "starting_structure": "a calculated one from the Open Quantum Materials Database"}, "values": {"magnetic_order": "ferromagnetic", "kind_of_order_is_decided_in_this_method": false, "net_moment_μB_per_formula_unit": 0.47, "magnetisation_T": 0.031, "site_moments_μB": {"Ru1": 0.58}, "spin_polarisation_at_fermi_level_percent": -3, "list_of_orders": [{"order": "parallel spins", "energy_meV_per_magnetic_atom": 0}, {"order": "spins opposed in half of the Ru1–Ru1 pairs at 8.06 Å", "energy_meV_per_magnetic_atom": 2.0}, {"order": "spins opposed in all of the Ru1–Ru1 pairs at 8.06 Å", "energy_meV_per_magnetic_atom": 4.3}, {"order": "no moments", "energy_meV_per_magnetic_atom": 48}]}, "ground_state": {"method": "r²SCAN", "program": "dft", "energy_above_hull_meV_per_atom": 11}, "notes_on_the_results": {"notes": ["By their coarse meshes of k-points, the list's energies can be several meV off.", "The polarisation is averaged over about 0.1 eV, and is negative since it favours the minority spin.", "The magnetic order is undecided, since the lowest states are too close to rank with confidence. One of them has opposed spins and no net moment, and the values are for another.", "This is the lowest state found from nine collinear starts. The list's distances and energies, per magnetic atom, are from rougher runs with fewer k-points, on the structure relaxed from parallel spins. With the full k-points, and relaxed only where that promised a gain, the best other state lies 0.5 meV per magnetic atom higher. The atoms that count as magnetic here are 1/3 of the Ru.", "The ground state leaves out spin–orbit coupling, which is strong on Ru, and can change or remove the moments, and with them the order and any gap."]}}